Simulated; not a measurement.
{"formula": "TaFeP", "space_group": "Pnma", "property": "phonon-limited electrical resistivity", "method": {"name": "Harmonic phonons and their coupling to the electrons by linear response in r²SCAN, without spin–orbit coupling, and then the Boltzmann equation, whose result our own script scales to the converged plasma energy", "program": "dft", "known_error": "In our tests it gave 0.35 to 1.6 times the measured resistivities of 37 compounds, and typically 0.85 times."}, "notes": ["The mesh of phonons stands for a supercell 12 Å wide. The electrons' smearing of 0.4 eV, with which the phonons were calculated, can hide a weak charge-density wave. For the sums over the Fermi surface, the phonons and their coupling were interpolated onto a much denser mesh.", "The resistivity that is given without an axis is the inverse of the conductivity's mean over directions, the mean free path is a mean too, and the plasma energy a root mean square.", "Spin–orbit coupling is left out, which may matter with Ta.", "In our tests on 20 superconductors, λ in r²SCAN was typically 1.5 times the value inferred from experiment."], "caution": "Some of these results are doubtful; see the notes after them.", "values": {"resistivity_300K_microohm_cm": 47, "resistivity_by_axis_300K_microohm_cm": {"a": 58, "b": 38, "c": 49}, "resistivity_rise_300K_percent_per_K": 0.4, "resistivity_77K_microohm_cm": 4.9, "resistivity_of_8nm_wire_along_best_of_three_axes_300K_microohm_cm": 75, "current_weighted_mean_free_path_300K_nm": 8.4, "drude_lifetime_300K_fs": 29, "electronic_thermal_conductivity_by_wiedemann_franz_300K_W_per_m_K": 16, "plasma_energy_eV": 1.9, "plasma_energy_by_axis_eV": {"a": 1.6, "b": 2.1, "c": 1.9}, "root_mean_square_fermi_speed_1e6_m_per_s": 0.27, "states_of_both_spins_at_fermi_level_per_eV_per_atom": 0.23, "electron_phonon_coupling_lambda": 0.15, "transport_electron_phonon_coupling": 0.16, "phonon_energy_below_which_half_of_the_transport_coupling_lies_meV": 27, "phonon_energy_below_which_half_of_the_resistivity_at_77K_lies_meV": 16}, "structure": {"cell": {"a": 6.08, "b": 3.568, "c": 6.877}, "sites": [["Ta", "4c", 0.0206, 0.25, 0.1769], ["Fe", "4c", 0.141, 0.25, 0.5636], ["P", "4c", 0.278, 0.25, 0.8817]], "relaxed_in": "r²SCAN", "starting_structure": "a calculated one from the Materials Project"}, "ground_state": {"method": "r²SCAN", "program": "dft", "energy_above_hull_meV_per_atom": 0, "magnetic_order": "none"}, "notes_on_the_results": {"notes": ["In μΩ cm, the resistivity is 1207 times the transport coupling, λ_tr, over the square of the plasma energy in eV, times 0.90 for how fully 300 K excites the phonons, and times 0.98 for the rest: the current favours the states that scatter least, and the bands change within kT of the Fermi level. The rise with temperature and the value at 77 K are by Ziman's formula, which at 77 K lay 10 to 80% above the full Boltzmann equation in our tests.", "The wire is a square one along b, the best of three directions at right angles, whose walls scatter every electron diffusely. Wires in other directions may differ: in our two tests on cubic metals, they gave up to 7% more in NiAl, and about twice as much in ReO₃.", "The mean free path isn't scaled to the converged plasma energy, and its convergence with the mesh for the Fermi surface wasn't checked. With an eighth of the points on the mesh for the Fermi surface, the resistivity comes out within 1%, and the wire's differs by 1%. The full mesh's density of states is within 3% of the converged one. The phonons' own mesh wasn't refined. At q = (0, 0, 0.5), q = (0, 0.5, 0.5), q = (0.5, 0, 0) and q = (0.5, 0.5, 0) in the reciprocal axes of the cell that is given, where a distortion would double the primitive cell, the phonons are merely interpolated, so an instability there could be missed."]}, "run_times": {"this_property": ["r²SCAN single point, 2 runs (12 atoms): 5 s (60 k-points) and 28 s (588 k-points) on 4 vCPUs.", "r²SCAN relaxation (12 atoms, 270 k-points, 3 steps): 14 s on 4 vCPUs (AMD EPYC 9R45).", "r²SCAN DFPT electron–phonon coupling with its ground state, Boltzmann resistivity and Eliashberg equations (12 atoms, 216 k-points, 8-point q-mesh, 4,096-point fine k- and q-mesh): 59 min on 60 vCPUs (Intel Xeon).", "Together these used 59 vCPU-hours."]}}